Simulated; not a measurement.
{"formula": "NiTiO3", "space_group": "R3c", "property": "altermagnetism and spin splitting", "method": {"name": "r²SCAN+U (U = 2.4 eV on Ni and 1.4 eV on Ti)", "program": "dft", "known_error": "Its classing of a given order agreed with a second analysis for all 137 antiferromagnets in our tests, and r²SCAN overstated the largest splitting by 40% in the one metal that we set against photoemission (Yang et al., arXiv:2405.12575)."}, "notes": ["In the calculated order, spins are opposed in all of the Ni–Ni pairs at 3.71 Å and in none at 5.03 Å. The real crystal's pattern can be another.", "A mean splitting is over a k-mesh with points where symmetry allows no splitting, which in our tests made it typically 5% too low, and can hide most of a small one.", "The search can miss an order that alternates from cell to cell, which would be no altermagnet. In our tests on 166 altermagnets that such a search had put below all other sorts of order, a missed one cut that lead by over 25% in a quarter of them, and lay below the altermagnet in two.", "The remaining notes are on the crystal's structure and ground state.", "In our tests on oxides of divalent Mn or Ni, the gap in r²SCAN with a U was mostly too narrow, by up to 1.8 eV.", "r²SCAN+U can choose the wrong magnetic order, or give one to a crystal that really has none."], "caution": "The crystal's structure or ground state is in some doubt; see the notes after the results.", "values": {"is_altermagnet": true, "largest_spin_moment_within_a_sphere_μB": 1.67, "wave_type": "g", "mean_splitting_in_the_top_1_eV_of_filled_states_eV": 0.029, "mean_splitting_in_the_bottom_1_eV_of_empty_states_eV": 0.022, "largest_splitting_in_those_filled_states_eV": 0.193, "is_clearly_below_other_sorts_of_order": true, "best_other_order_less_best_altermagnet_meV_per_magnetic_atom": 2.5}, "measured": ["Measured on TiNiO3 (R-3): ordered moment 2.25 μB (for Ni).", "Measured on NiTiO3 (R-3): ordered moment 2.3 μB (for Ni, neutron diffraction).", "Measured on NiTiO3 (ilmenite, R-3): ordered moment 2.25 μB (for Ni)."], "structure": {"cell": {"a": 5.035, "c": 13.815}, "sites": [["Ni", "6a", 0, 0, 0], ["Ti", "6a", 0, 0, 0.2076], ["O", "18b", 0.0374, 0.3465, 0.2683]], "relaxed_in": "r²SCAN+U (U = 2.4 eV on Ni and 1.4 eV on Ti)", "starting_structure": "a calculated one from the Alexandria database"}, "ground_state": {"method": "r²SCAN+U", "program": "dft", "energy_above_hull_meV_per_atom": 10, "magnetic_order": "antiferromagnetic"}, "notes_on_the_results": {"notes": ["It is an altermagnet, of g-wave type. No translation or inversion takes one spin's atoms to the other's, but a glide reflection does. So the two spins' bands are split, with a sign that changes across four surfaces through Γ. Of the orders that were searched, the best that isn't an altermagnet lies 2.5 meV per Ni higher. That compares the best order of each sort on the structure and k-points of the search's rougher runs, and so leaves out what each gains by relaxing.", "The splittings leave out spin–orbit coupling, and are between each band and the same band of the other spin at its k-point. The largest splitting found in the top 1 eV of the filled states is 0.19 eV, between −1.14 and −0.95 eV from the valence top, at a point near k = (0.37, 0.13, 1). Bands are paired in order of energy, which understates a splitting where they cross. Here k is in the reciprocal axes of the conventional cell.", "The remaining notes are on the crystal's structure and ground state.", "The crystal lies 10 meV per atom above another structure of this formula, a measured one (COD 9007389) in space group R-3."]}}